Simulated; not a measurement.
{"formula": "Cr3MnRh12", "space_group": "P4/mmm", "property": "Bader charges", "method": {"name": "r²SCAN, with Bader's analysis of the density", "program": "our DFT code", "known_error": "In our tests on over 100 crystals, our DFT code's and VASP's mean charges of an element differed by 0.01 e in the median, and by about 0.3 e at most, in perchlorates, where our DFT code's match a calculation with all the electrons."}, "notes": ["A Bader charge is not an oxidation state: in a salt it's usually smaller, and in an alloy it also counts how the atoms share the space.", "Our own script averages the atoms' charges, and gives any maximum of the density on a bond between two like atoms of a non-metal or metalloid to those atoms.", "Electrons between the atoms, as in an electride, count as an atom's unless the density has a maximum there.", "The remaining notes are on the crystal's structure and ground state.", "r²SCAN puts the magnetic metals Cr, Fe and Co too low in energy beside many of their compounds, so one that has been made can seem unstable, most of all where that element is among its competing phases.", "r²SCAN can give a metal moments that are too large, or that the real one lacks, and can choose the wrong order."], "values": {"mean_charges_e": {"Cr": 1.04, "Mn": 0.93, "Rh": -0.34}, "mean_basin_volumes_Å3": {"Cr": 9.6, "Mn": 9.9, "Rh": 14.9}}, "structure": {"cell": {"a": 3.789, "c": 15.172}, "sites": [["Cr", "1a", 0, 0, 0], ["Cr", "2g", 0, 0, 0.2499], ["Mn", "1b", 0, 0, 0.5], ["Rh", "1c", 0.5, 0.5, 0], ["Rh", "1d", 0.5, 0.5, 0.5], ["Rh", "2h", 0.5, 0.5, 0.2493], ["Rh", "4i", 0, 0.5, 0.1248], ["Rh", "4i", 0, 0.5, 0.3732]], "relaxed_in": "r²SCAN", "starting_structure": "a calculated one from the Alexandria database"}, "ground_state": {"method": "r²SCAN", "program": "our DFT code", "energy_above_hull_meV_per_atom": 4, "magnetic_order": "antiferromagnetic"}, "run_times": {"this_property": ["Our DFT code, r²SCAN single point with Bader charges (32 atoms, 384 k-points, spin-polarised): 3.5 min on 16 vCPUs (Intel Xeon)."]}}